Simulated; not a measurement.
{"step": "H2* → 2 H*", "face": "HfN(100)", "about": "Part of a network of reactions for the thermal atomic layer deposition of HfN on itself. The slab was cut from the crystal at rev-vdW-DF2's lattice (a = 4.529 Å), and is 6.9 Å thick, with its lowest 50% of atoms held and Hf and N outermost. In rev-vdW-DF2 it had the lowest surface energy of 6 endings with the film's own formula, of 6 low-index faces that aren't polar, each in its smallest cell. In rev-vdW-DF2's tests of this slab with Cl, CO and an adatom, a finer k-mesh than the energies' moved an energy of adsorption by up to 0.02 eV (1.1%), a wider cell (where the site was the same) by 0.01 eV (0.6%), and more held layers by 0.07 eV (3.0%), where the percentages are of those energies' mean size. Its low work function can bring the program's warning of density in the vacuum, but 7.5 Å more vacuum moved the energies of NH₃, NH₂ and Br by at most 0.001 eV (0.1% of their binding). Vibrations are taken on a rigid slab, so by the reduced mass the stretch of a bond to one of its N, other than H's, can be a quarter or more too low.", "method": "Plane-wave PAW DFT in our DFT code. rev-vdW-DF2 made the structures and vibrations, from starts that learned potentials proposed, and r²SCAN+rVV10, optB88-vdW and RPBE are single points on those structures. optB88-vdW is close kin to rev-vdW-DF2, so their agreement shows little, and RPBE has no dispersion, so it binds large fragments too weakly. A star marks what is adsorbed. Each fragment is alone in its cell on a clean face, where a film that grows is crowded and rough. Energies are electronic, with no zero-point energy unless they say so. The slab is Hf40N40, with its lowest 40 atoms held, in a cell of 1.03 nm² by 22.5 Å, with a dipole correction. Its k-mesh is 2×2 shifted for structures and 3×3 for energies, which are extrapolated from a Gaussian smearing of 0.2 eV. Each energy had a search for lower electronic states. rev-vdW-DF2's also tested for a magnet, and the other methods have spin only where it found one. Wavenumbers are with the slab held still, so by the reduced mass the stretch of a bond to one of its atoms is too low, by up to about half where that atom is much the lighter. Reactants and products are each at their lowest found, and apart, from runs that aren't among those timed here. For a metal complex that any cycle doses, a whole silane, H2, O2, O3 and N2O, that is only among the forms in which it lands from the gas. Free molecules and solids were relaxed in rev-vdW-DF2 too, in cells and meshes of their own, and each method has one cutoff for them and the slab. Atoms count as bonded within 1.22 times the sum of their covalent radii plus 0.1 Å, and hollows of different stacking aren't told apart.", "search": "The learned potential PET-MAD began 18 scans and 40 guesses with the bonds half made, and refined the lowest, which it also tried at 24 other places. Another learned potential climbed from 32 copies of the lowest tops. DFT tried 3 of the lowest paths, and a lower one may exist. Moves between sites and conformers are taken to be faster than the step. One calculator jumped between all these structures, which is the likely cause of any warning on its trajectory's energy.", "known_errors": ["Against 15 barriers of small molecules on Ru, Rh, Ir and NiAl, derived from measurements (three are those of functionals that match molecular beams, one of them RPBE), the mean absolute error was 0.41 eV (46% of the mean size) in rev-vdW-DF2, 0.50 (55%) in r²SCAN+rVV10, 0.35 (39%) in optB88-vdW and 0.16 (18%) in RPBE. On average rev-vdW-DF2 put the 7 from the gas 0.56 eV (77%) too low, the 5 splittings on the surface 0.29 eV (31%) too low and the 3 recombinations 0.28 eV (22%) too high. In rev-vdW-DF2, 29 differences between them of over 0.2 eV (0.87 on average) were 58% off, and 86% had the right sign. So rev-vdW-DF2 missed our pass mark (0.2 eV and 25%, with differences under 50% off and 85% right in sign). RPBE met it. Trends between faces are barely tested. No measured case had a halogen, a precursor or a large ligand, or was on Mo or a silicide.", "A random 162 steps were searched again on PET-MAD alone, about three times as hard and from another seed. In rev-vdW-DF2 its top was over 0.1 eV lower (about 14% of a typical barrier) in 24, and that much higher in 11. Only 10 of the lower ones were converged saddles that lead to the products, and those were at most 0.5 eV lower.", "As a test of the program alone, VASP made r²SCAN+rVV10 single points on the same structures for 1099 steps of smaller fragments without spin. Its barriers differed from our DFT code's by a mean 0.004 eV (0.6% of their mean size), and by at most 0.03."], "outcome": "The top is a saddle that was converged on DFT's forces, with a negative curvature along its mode. DFT relaxations from its two sides gave the structures before and after it. Those could stop at 0.05 eV/Å, so either may be a shelf and no true minimum.", "top_above_the_reactants_eV": {"rev-vdW-DF2": 0.58, "r²SCAN+rVV10": 0.45, "optB88-vdW": 0.55, "RPBE": 0.58, "range": "0.13 eV, 24% of their mean size (0.13 eV without RPBE)"}, "top_above_the_free_molecule_eV": {"rev-vdW-DF2": 0.42, "r²SCAN+rVV10": 0.23, "optB88-vdW": 0.39, "RPBE": 0.63, "range": "0.40 eV, 96% of their mean size (0.19 eV without RPBE)", "signs": "agree"}, "reaction_energy_eV": {"rev-vdW-DF2": -0.57, "r²SCAN+rVV10": -0.92, "optB88-vdW": -0.73, "RPBE": -0.76, "range": "0.35 eV, 47% of their mean size (0.35 eV without RPBE)", "signs": "agree"}, "rates": {"about": "By transition-state theory, at kT/h over the highest in free energy of the top and the two sides, with no tunnelling, diffusion or count of equivalent paths. Where two fragments meet, a constant is per site, and is to be multiplied by both coverages. The adsorbate's atoms vibrate harmonically on a rigid slab, with imaginary modes and those under 50 cm⁻¹ raised to that, which understates the entropy of what is loosely bound.", "°C": [200, 300, 400], "forward": {"rev-vdW-DF2_zero_point_change_to_the_top_eV": -0.09, "rev-vdW-DF2_prefactor_over_the_top_at_300_°C_per_s": "5.1e+11", "log10_rate_constant_per_s": {"rev-vdW-DF2": [6.6, 7.4, 8.0], "r²SCAN+rVV10": [7.9, 8.6, 9.0], "optB88-vdW": [6.9, 7.7, 8.2], "RPBE": [6.5, 7.4, 8.0], "range": [1.4, 1.2, 1.0], "range_without_RPBE": [1.3, 1.2, 1.0]}}, "backward": {"rev-vdW-DF2_zero_point_change_to_the_top_eV": -0.03, "rev-vdW-DF2_prefactor_over_the_top_at_300_°C_per_s": "7.7e+12", "log10_rate_constant_per_s": {"rev-vdW-DF2": [0.9, 3.0, 4.5], "r²SCAN+rVV10": [-1.4, 1.1, 2.9], "optB88-vdW": [-0.5, 1.8, 3.5], "RPBE": [-1.2, 1.3, 3.0], "range": [2.3, 1.9, 1.6], "range_without_RPBE": [2.3, 1.9, 1.6]}}, "from_the_gas": {"about": "Of an ideal gas that is trapped at every collision, and then either leaves or takes this step, on 15 sites a nm².", "collisions_per_site_and_s_at_10_Pa": [57000.0, 52000.0, 48000.0], "log10_chance_per_collision": {"rev-vdW-DF2": [-5.8, -5.1, -4.6], "r²SCAN+rVV10": [-3.7, -3.4, -3.1], "optB88-vdW": [-5.5, -4.8, -4.3], "RPBE": [-8.1, -6.9, -6.1], "range": [4.4, 3.5, 3.0], "range_without_RPBE": [2.1, 1.7, 1.5]}}}, "in_rev-vdW-DF2": {"apart": {"H2*": "H to 1 Hf (×2)", "H*": "H to 1 Hf"}, "along_the_path": {"before": {"eV_against_the_top_on_the_structures_mesh": -0.52, "parting_H1–H2_Å": 0.77, "bonded": "H to 1 Hf (×2)"}, "top": {"eV_against_the_top_on_the_structures_mesh": 0.0, "parting_H1–H2_Å": 1.17, "bonded": "H to 1 Hf (×2)"}, "after": {"eV_against_the_top_on_the_structures_mesh": -1.05, "parting_H1–H2_Å": 3.56, "bonded": "H to 1 Hf (×2)"}}, "at_the_top": {"bonds_to_the_slab_Å": {"H1–Hf(s)": [2.0], "H2–Hf(s)": [1.97]}, "bader_charge_e": -0.6, "bader_charges_e": {"H1": -0.25, "H2": -0.35}, "work_function_eV": {"clean": 2.87, "with_it": 3.17}, "d_band_centre_of_the_bonded_atoms_when_clean_eV": 1.44, "largest_move_of_a_slab_atom_Å": 0.26, "wavenumbers_cm-1": "1050i 287 473 891 1160 1452", "structure_Å": "H1 0.00 0.00 1.58; H2 -1.03 -0.35 2.03; Hf(s) -1.26 -0.42 0.08"}}, "run_times": ["a search for a fragment's poses with the learned potential PET-MAD (82 atoms): 147 s on 16 vCPUs (Intel Xeon).", "a search for a step's saddles with the learned potential PET-MAD (82 atoms): 471 s on 16 vCPUs (AMD EPYC).", "rev-vdW-DF2 search for a saddle and its ends in our DFT code, with the learned potential PET-MAD choosing the steps (82 atoms): 1,396 s on 16 vCPUs (Intel Xeon).", "rev-vdW-DF2 relaxation of a slab in our DFT code (80 atoms): 41 s on 16 vCPUs (AMD EPYC).", "rev-vdW-DF2 single point on a slab in our DFT code, with a search for lower electronic states, 3 runs (80 to 82 atoms): 29 to 457 s each on 16 vCPUs (AMD EPYC).", "r²SCAN+rVV10 single point on a slab in our DFT code, with a search for lower electronic states, 2 runs (80 to 82 atoms): 247 to 399 s each on 16 vCPUs (AMD EPYC, Intel Xeon).", "optB88-vdW single point on a slab in our DFT code, with a search for lower electronic states, 2 runs (80 to 82 atoms): 55 to 164 s each on 16 vCPUs (AMD EPYC, Intel Xeon).", "RPBE single point on a slab in our DFT code, with a search for lower electronic states, 2 runs (80 to 82 atoms): 51 to 60 s each on 16 vCPUs (AMD EPYC, Intel Xeon).", "searches for saddles and their ends with a learned potential, and not DFT (82 atoms): 15 s on one shared H100.", "rev-vdW-DF2 force constants of an adsorbate by finite differences in our DFT code (82 atoms): 280 s on 16 vCPUs (Intel Xeon)."]}